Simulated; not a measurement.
{"formula": "Cs4Au2BiSb", "space_group": "Amm2", "property": "relaxed structure and formation energy", "method": {"name": "r²SCAN+rVV10", "program": "our DFT code"}, "notes": ["A learned potential took the relaxation's first steps, and DFT finished it. No distortion of lower symmetry was looked for, except any that an order of spins or orbitals brings, so the crystal may be unstable against one.", "The values with spin–orbit coupling rest on a further run, with no atom moved. All the others leave it out. In our tests on six compounds, our DFT code and VASP differed by 0.01 eV per atom on average in the coupling's effect on the formation energy.", "The hull is built from a list of measured and predicted phases of these elements, in the same method. Most of those were relaxed by a learned potential and then loosely by DFT, which in a few left the potential's cell as it was.", "In our tests the cohesive energies of 22 transition metals missed by 0.4 eV per atom on average, and a compound carries its elements' errors in proportion.", "Without spin–orbit coupling, which lowers free atoms of Tl, Pb, Bi and Po, the cohesive energy is too high.", "A label such as Cs1 counts that element's sites, in the structure's order.", "The formation energy is relative to bcc Cs, fcc Au, rhombohedral Bi and rhombohedral Sb.", "Our list of phases has no other structure of this formula, so none was compared."], "caution": "Some of these results are doubtful; see the notes after them.", "structure": {"cell": {"a": 7.164, "b": 11.641, "c": 7.971}, "sites": [["Cs", "4d", 0, 0.1655, 0], ["Cs", "4e", 0.5, 0.1679, 0.3644], ["Au", "4c", 0.2563, 0, 0.6883], ["Bi", "2a", 0, 0, 0.433], ["Sb", "2b", 0.5, 0, 0.9387]], "relaxed_in": "r²SCAN+rVV10", "before_relaxation": {"source": "a calculated one from the Open Quantum Materials Database", "space_group": "Amm2", "cell": {"a": 7.343, "b": 11.795, "c": 8.11}, "sites": [["Cs", "4d", 0, 0.1663, 0], ["Cs", "4e", 0.5, 0.1685, 0.3551], ["Au", "4c", 0.2559, 0, 0.6857], ["Bi", "2a", 0, 0, 0.4333], ["Sb", "2b", 0.5, 0, 0.9312]]}}, "values": {"formation_energy_eV_per_atom": -0.578, "energy_above_hull_meV_per_atom": 0, "cohesive_energy_eV_per_atom": 2.59, "band_gap_eV": 1.25, "gap_is_direct": false, "least_direct_gap_eV": 1.4, "density_g_per_cm3": 6.28, "volume_Å3_per_atom": 41.55, "magnetic_order": "none", "formation_energy_with_spin_orbit_eV_per_atom": -0.563, "band_gap_with_spin_orbit_eV": 1.18, "least_direct_gap_with_spin_orbit_eV": 1.31, "dimensions_of_bonding": 3, "is_polar": true, "nearest_neighbours_Å": {"Au–Sb": 2.65, "Au–Bi": 2.74, "Cs–Au": 3.64}, "neighbours": {"Cs1": "4 Au (2 at 3.64 and 2 at 4.56 Å), 7 Cs at 3.85 to 4.61 Å, 2 Bi at 3.93 and 3.95 Å and 2 Sb at 4.10 Å", "Cs2": "4 Au (2 at 3.68 and 2 at 4.47 Å), 7 Cs at 3.91 to 4.61 Å, 2 Sb at 3.91 and 3.92 Å and 2 Bi at 4.12 Å", "Au": "1 Sb at 2.65 Å, 1 Bi at 2.74 Å (Sb–Au–Bi 179°), 2 Au at 3.49 and 3.67 Å and 8 Cs (4 at 3.64 to 3.68 and 4 at 4.47 to 4.56 Å)", "Bi": "2 Au at 2.74 Å (84° apart) and 8 Cs (2 at 3.93, 2 at 3.95 and 4 at 4.12 Å) [2 more Cs at 4.91 Å]", "Sb": "2 Au at 2.65 Å (82° apart) and 8 Cs (2 at 3.91, 2 at 3.92 and 4 at 4.10 Å)"}, "lowest_mixture_of_other_formulas": [{"formula": "Cs2AuBi", "space_group": "Cmcm", "share_of_atoms": 0.5, "formation_energy_eV_per_atom": -0.536, "structure_is_by_analogy": true}, {"formula": "Cs2AuSb", "space_group": "Cmcm", "share_of_atoms": 0.5, "formation_energy_eV_per_atom": -0.622, "structure_is_by_analogy": true}], "energy_above_that_mixture_meV_per_atom": 0}, "notes_on_the_results": {"notes": ["The relaxed crystal is itself among the listed phases, one from OQMD.", "No moments survive from a start with parallel spins.", "The band gap is indirect, from Γ to a point near k = (0.1, 1, 0). The least direct gap lies at a point near k = (0.07, 1, 0). Here k is in the reciprocal axes of the conventional cell.", "Spin–orbit coupling narrows the gap in r²SCAN+rVV10 little, if at all. In our tests on such compounds of Pb, Bi or Po, that gap was typically 20 to 30% narrower than HSE06's, which may itself be too wide."], "on_the_method": {"known_error": "On compounds with a large volume per atom in our tests, it missed measured formation enthalpies by 0.06 eV per atom and volumes by 1.7% on average. Its competing phases and elements may have used any of our builds. Put on one zero, their energies agreed within 0.13 meV per atom in nine of ten, but about one magnetic run in fifty ended in another state."}}, "run_times": {"relaxation_and_ground_state": ["The learned potential PET-MAD, first guess at the structure, which DFT may not use (8 atoms): 10 s on 4 vCPUs (AMD EPYC).", "Our DFT code, r²SCAN+rVV10 single point, 2 runs (8 atoms): 11 s (3×3×3 k-mesh) and 28 s (36 k-points, spin-polarised) on 4 vCPUs (Intel Xeon).", "Our DFT code, r²SCAN+rVV10 relaxation (8 atoms, 36 k-points, 6 steps): 38 s on 4 vCPUs (Intel Xeon).", "Our DFT code, r²SCAN+rVV10 relaxation (8 atoms, 128 k-points, 4 steps): 29 s on 16 vCPUs (Intel Xeon).", "Our DFT code, r²SCAN+rVV10 single point with band energies (8 atoms, 36 k-points, bands at 55 k-points): 14 s on 16 vCPUs (Intel Xeon).", "Our DFT code, r²SCAN+rVV10 single point with band energies, 3 runs (8 atoms, 36 k-points): from 15 s (bands at 8 k-points) to 23 s (bands at 23 k-points) on 4 vCPUs (Intel Xeon), summing to 56 s.", "Our DFT code, r²SCAN+rVV10+SOC single point with band energies (8 atoms, 3×3×3 k-mesh, bands at 13 k-points): 19 s on 16 vCPUs (Intel Xeon).", "Together these used 26 vCPU-minutes."]}}